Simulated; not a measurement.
{"formula": "LaY3Se4", "space_group": "Pm-3m", "property": "electric field gradients and quadrupole couplings", "method": {"name": "r²SCAN+rVV10", "program": "dft", "known_error": "In our tests on 74 crystals, 83 quadrupole couplings of various elements lay typically 10% from the measured ones, and within 25% four times in five, though small ones can be far off."}, "notes": ["The gradients are for atoms at rest. Vzz is the tensor's principal value of largest size. A site's number counts its element's sites in the structure's order."], "caution": "Some of these results are doubtful; see the notes after them.", "structure": {"cell": {"a": 5.837}, "sites": [["La", "1a", 0, 0, 0], ["Y", "3c", 0, 0.5, 0.5], ["Se", "1b", 0.5, 0.5, 0.5], ["Se", "3d", 0.5, 0, 0]], "relaxed_in": "r²SCAN+rVV10", "starting_structure": "a calculated one from the Alexandria database"}, "values": {"sites": {"La": {"Vzz_1e21_V_per_m2": 0.0}, "Y": {"Vzz_1e21_V_per_m2": 0.56, "asymmetry": 0.0}, "Se1": {"Vzz_1e21_V_per_m2": 0.0}, "Se2": {"Vzz_1e21_V_per_m2": -7.96, "asymmetry": 0.0, "Vzz_axis": "along ⟨100⟩ (towards a neighbouring La)"}}}, "ground_state": {"method": "r²SCAN+rVV10", "program": "dft", "energy_above_hull_meV_per_atom": 42, "magnetic_order": "none"}, "notes_on_the_results": {"notes": ["By Löwdin's projections, Se2's p orbital along the axis of Vzz holds 1.54 electrons, and the two across it 1.55 each on average. These counts move charge from anions to cations, so they compare only between sites with like neighbours, and to about 0.03 electron. In our tests an imbalance of under 0.2 electron followed the gradient poorly.", "At Y, a coarser mesh of k-points may change the gradient by up to a quarter, or by 0.04 × 10²¹ V/m² where it is small.", "The remaining notes are on the crystal's structure and ground state.", "Another structure of this formula, one from Alexandria in space group P6_3/mmc, lies 34 meV per atom below the crystal."]}, "run_times": {"this_property": ["r²SCAN+rVV10 single point with electric field gradients (8 atoms, 2,048 k-points): 12 s on 16 vCPUs (Intel Xeon).", "r²SCAN+rVV10 single point with electric field gradients (8 atoms, 11×11×11 k-mesh): 29 s on 4 vCPUs (Intel Xeon).", "r²SCAN+rVV10 single point (8 atoms, 500 k-points): 25 s on 4 vCPUs (Intel Xeon).", "Together these used 6.8 vCPU-minutes."]}}